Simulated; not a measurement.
{"material": "amorphous SiO₂/largely crystalline HfO₂ with an oxide layer of 50% Ca and 50% U", "family": "dipole layers between amorphous silica and largely crystalline hafnia", "design": {"dopant": "U", "codopant": "Ca", "share": 50}, "added_cations_1e14_per_cm2": {"Ca": 3.63, "U": 3.63}, "method": "Learned potentials made this structure. NEP89 quenched the two films, and PET-MAD relaxed them, and then, with every mass set to 25 u, melted the middle of the stack at 5000 K, held it at 3200 K for 4.5 ps, cooled it to 1400 K in 9 ps and then to 100 K, and relaxed it. r²SCAN at 500 eV (PAW, Γ point, dipole correction) then relaxed it for up to 12 steps, towards 0.12 eV/Å. Atoms tagged 0 stayed where the potentials put them, and those tagged 2 moved as one body. The undoped stacks' and crystalline oxides' values were calculated beforehand in the DFT code, with the same PAW files. A threshold shift is the vacuum step of a blank, which is the same stack with a layer of HfO₂, less this stack's.", "check_against_measurements": "This method missed its check: for six elements, differences between mean shifts were 0.32 V off, where 0.25 was allowed and predicting no change gives 0.44. That supports a large change's direction, and not its size. The other quantities are unchecked. No measured shift was compared for Ca. No measured shift was compared for U.", "limits": "There is no silicon channel, gate metal or fixed charge, and the layer was put at the interface by hand. The potentials have no explicit long-range electrostatics. PET-MAD's energies favour large dipoles more than r²SCAN's do, so it probably exaggerates differences between layers. The slab's free faces can set its gap. The melt's height is fixed by an assumed volume for each oxide, which the added thickness mostly repeats.", "note": "This is one small glass. Its step scatters from glass to glass by 0.6 to 1.2 V, depending on the layer, so only the mean of many is a prediction. A state's shares are as the DFT code divides it among the atoms, and another division would give other shares.", "zero_of_the_shifts": "The blank only adds HfO₂ to HfO₂, which should shift nothing, yet its vacuum step lies 0.26 ± 0.05 V from that of the stack with no layer, for an unknown cause. So the zero of these shifts is unsure by about that much, and those from the blank were mostly more negative than the measured ones.", "threshold_shift_of_all_cells_V": {"mean": -0.321, "standard_error": 0.074, "cells": 124, "mean_from_the_stack_with_no_layer": -0.041}, "r2SCAN": {"vacuum_step_hafnia_less_silica_eV": -0.487, "slab_gap_eV": 0.799, "highest_filled_state_shares": {"Si": 0.0, "O": 0.92, "Hf": 0.05, "U": 0.01, "Ca": 0.01}, "lowest_empty_state_shares": {"Si": 0.0, "O": 0.11, "Hf": 0.0, "U": 0.89, "Ca": 0.0}, "threshold_shift_V": -1.535, "largest_force_left_eV_per_angstrom": 0.093, "dopants": {"Ca": {"effective_coordination_number": 5.12, "oxygen_bond_angstrom": 2.355, "share_of_its_oxygens_on_Si": 0.47, "share_of_its_oxygens_on_Hf": 0.32}, "U": {"effective_coordination_number": 4.3, "oxygen_bond_angstrom": 1.994, "share_of_its_oxygens_on_Si": 0.35, "share_of_its_oxygens_on_Hf": 0.24}}, "Si_O_Si_bridges": 42, "oxygens_on_one_Si": 12, "O_O_bonds": 0}, "structure_from_the_learned_potentials": {"cell_angstrom": [10.5, 10.5, 30.0], "elements": "Si O Si O Si O Si Si O O O Si O Si O O O Si O O O O Si O Si O O O O Si O O O O O O Si Si Si Si Si O O O O O Si O O O O O O O O O Si O O O Si Si O O O Si O Si O O Si Si O O Hf Hf O O Hf O Hf O O O O Hf Hf O Hf O Hf O O Hf O O O O O Hf O Hf O O O O Hf O O O O Hf O O Hf O O Hf Hf O O Hf O Hf Hf O Hf O O O Hf O O O Hf O O O O O O Hf Hf O U O U O U O O O O O O O Ca O Ca O Ca U O O Ca O O O", "tags": "010100001111110111111101100110010010111010000111100000100001010011010010121221122121122112221112211121211111221211112211122212121221221222121222111111111111111111111111", "positions_angstrom": [[3.743, 9.258, 7.469], [5.651, 7.818, 12.526], [0.996, 9.025, 6.627], [4.716, 3.946, 11.093], [5.669, 6.847, 7.635], [3.729, 0.395, 7.682], [1.188, 6.043, 6.308], [9.689, 3.949, 6.076], [8.308, 2.482, 14.741], [3.112, 7.391, 12.8], [9.145, 5.249, 12.562], [8.615, 0.238, 9.055], [1.71, 8.77, 10.896], [0.193, 5.139, 11.852], [6.398, 7.084, 9.06], [3.988, 0.676, 16.187], [4.868, 6.422, 14.627], [7.195, 8.268, 12.323], [0.025, 4.687, 10.261], [9.121, 0.23, 10.568], [8.19, 2.262, 11.947], [2.326, 3.14, 9.513], [3.985, 4.706, 6.429], [0.425, 2.059, 11.137], [1.804, 1.82, 10.357], [5.349, 4.508, 5.503], [6.988, 3.467, 7.337], [7.341, 5.332, 14.396], [3.23, 1.86, 11.242], [10.188, 5.199, 8.742], [9.614, 4.097, 7.704], [0.91, 8.765, 13.318], [8.946, 6.193, 9.027], [3.477, 3.138, 6.668], [0.704, 6.671, 11.776], [4.702, 2.614, 8.749], [4.472, 7.676, 13.665], [4.972, 9.972, 15.725], [3.9, 3.016, 10.11], [4.295, 1.884, 7.365], [8.668, 6.152, 13.882], [2.595, 9.152, 6.32], [4.532, 5.652, 7.68], [8.241, 4.316, 5.371], [0.747, 9.041, 8.238], [1.195, 4.344, 12.798], [5.782, 5.096, 14.962], [8.329, 9.087, 8.743], [7.326, 9.86, 12.53], [8.18, 1.117, 6.333], [0.695, 7.567, 5.961], [9.844, 1.242, 8.342], [0.072, 10.287, 6.139], [0.232, 5.026, 5.49], [1.805, 0.432, 9.565], [2.716, 5.594, 5.904], [6.854, 4.629, 6.186], [5.634, 1.477, 6.552], [7.288, 1.22, 8.744], [9.865, 6.484, 14.885], [9.772, 1.103, 6.691], [9.517, 1.408, 11.612], [5.046, 8.304, 7.132], [3.22, 8.6, 8.862], [7.887, 7.748, 10.96], [7.971, 7.534, 9.361], [6.85, 6.189, 6.695], [1.846, 9.32, 9.422], [0.929, 5.877, 7.919], [10.278, 2.436, 5.892], [1.662, 7.866, 12.221], [7.044, 1.832, 7.248], [1.2, 2.754, 20.055], [3.022, 3.143, 22.616], [5.455, 1.32, 19.364], [1.773, 6.634, 24.203], [5.876, 4.889, 24.626], [6.774, 1.496, 20.868], [2.984, 9.922, 20.477], [0.627, 4.885, 24.629], [1.774, 3.137, 24.202], [3.95, 1.382, 20.894], [8.272, 3.136, 22.617], [5.285, 3.907, 13.994], [6.733, 2.928, 18.664], [9.685, 8.385, 23.098], [7.024, 3.137, 24.203], [9.072, 9.694, 15.149], [3.047, 3.404, 20.393], [0.629, 8.385, 24.623], [4.436, 8.389, 23.098], [5.551, 10.138, 22.813], [10.008, 6.522, 19.199], [5.729, 8.502, 19.017], [1.048, 10.232, 20.183], [0.629, 1.387, 24.625], [8.27, 6.64, 22.616], [9.356, 1.383, 20.945], [10.334, 1.715, 17.156], [5.319, 4.7, 18.547], [3.07, 4.89, 24.575], [8.156, 6.722, 20.298], [0.299, 6.633, 22.813], [4.32, 10.107, 19.025], [4.216, 8.35, 20.976], [2.103, 8.014, 19.613], [8.03, 10.182, 20.563], [9.452, 8.421, 20.94], [0.301, 3.137, 22.812], [3.02, 10.136, 22.615], [1.368, 10.47, 15.597], [9.686, 4.885, 23.099], [4.246, 2.84, 18.765], [1.132, 4.059, 17.575], [0.075, 1.301, 19.214], [9.339, 10.133, 18.966], [8.321, 1.39, 24.574], [1.772, 10.135, 24.2], [0.179, 8.478, 19.281], [6.81, 10.335, 18.946], [9.31, 3.109, 19.023], [9.686, 1.388, 23.099], [5.878, 1.387, 24.628], [7.022, 6.638, 24.201], [7.925, 3.265, 20.501], [3.071, 8.387, 24.573], [3.281, 6.477, 20.334], [3.07, 1.389, 24.568], [6.893, 8.421, 20.763], [8.318, 4.888, 24.571], [4.436, 4.888, 23.099], [9.318, 4.803, 20.971], [8.321, 8.388, 24.575], [8.27, 10.139, 22.617], [0.348, 4.632, 19.314], [5.55, 3.138, 22.814], [3.021, 6.638, 22.616], [5.879, 8.39, 24.625], [4.919, 6.701, 18.982], [0.297, 10.136, 22.813], [6.946, 5.057, 19.966], [4.438, 1.387, 23.097], [7.024, 10.138, 24.204], [5.55, 6.639, 22.811], [2.043, 1.726, 16.562], [2.145, 2.907, 15.09], [8.372, 2.839, 16.919], [5.803, 4.778, 16.57], [7.99, 0.676, 13.986], [1.776, 7.331, 15.621], [5.676, 9.064, 16.875], [1.725, 5.152, 20.693], [7.541, 7.572, 18.539], [6.213, 0.24, 14.864], [2.03, 0.902, 18.241], [3.299, 4.983, 18.861], [3.264, 3.474, 13.043], [9.066, 4.479, 16.667], [0.989, 5.094, 15.617], [8.088, 7.599, 13.476], [8.066, 9.341, 17.163], [0.422, 8.628, 15.318], [7.686, 1.155, 16.876], [4.298, 9.007, 14.566], [6.805, 3.986, 12.228], [4.425, 4.81, 21.041], [9.811, 0.695, 13.057], [10.371, 8.508, 17.279]]}, "structure_after_r2SCAN": {"cell_angstrom": [10.5, 10.5, 30.0], "elements": "Si O Si O Si O Si Si O O O Si O Si O O O Si O O O O Si O Si O O O O Si O O O O O O Si Si Si Si Si O O O O O Si O O O O O O O O O Si O O O Si Si O O O Si O Si O O Si Si O O Hf Hf O O Hf O Hf O O O O Hf Hf O Hf O Hf O O Hf O O O O O Hf O Hf O O O O Hf O O O O Hf O O Hf O O Hf Hf O O Hf O Hf Hf O Hf O O O Hf O O O Hf O O O O O O Hf Hf O U O U O U O O O O O O O Ca O Ca O Ca U O O Ca O O O", "tags": "010100001111110111111101100110010010111010000111100000100001010011010010121221122121122112221112211121211111221211112211122212121221221222121222111111111111111111111111", "positions_angstrom": [[3.743, 9.258, 7.469], [5.623, 7.74, 12.438], [0.996, 9.025, 6.627], [4.671, 3.933, 11.089], [5.669, 6.847, 7.635], [3.729, 0.395, 7.682], [1.188, 6.043, 6.308], [9.689, 3.949, 6.076], [8.224, 2.368, 14.694], [3.104, 7.261, 12.698], [9.09, 5.176, 12.479], [8.616, 0.229, 9.05], [1.682, 8.725, 10.882], [0.148, 5.075, 11.825], [6.398, 7.084, 9.06], [4.011, 0.459, 16.182], [4.843, 6.246, 14.493], [7.171, 8.19, 12.293], [0.012, 4.619, 10.235], [9.136, 0.182, 10.556], [8.197, 2.182, 11.948], [2.301, 3.102, 9.514], [3.985, 4.706, 6.429], [0.432, 1.99, 11.186], [1.795, 1.78, 10.367], [5.349, 4.508, 5.503], [6.988, 3.467, 7.337], [7.29, 5.162, 14.317], [3.237, 1.815, 11.221], [10.188, 5.199, 8.742], [9.614, 4.097, 7.704], [0.929, 8.645, 13.306], [8.946, 6.193, 9.027], [3.477, 3.138, 6.668], [0.68, 6.595, 11.706], [4.702, 2.614, 8.749], [4.455, 7.532, 13.575], [4.97, 9.739, 15.708], [3.877, 2.989, 10.103], [4.295, 1.884, 7.365], [8.596, 6.021, 13.824], [2.595, 9.152, 6.32], [4.532, 5.652, 7.68], [8.241, 4.316, 5.371], [0.747, 9.041, 8.238], [1.119, 4.292, 12.821], [5.739, 4.926, 14.903], [8.32, 9.085, 8.714], [7.317, 9.785, 12.523], [8.18, 1.117, 6.333], [0.695, 7.567, 5.961], [9.844, 1.242, 8.342], [0.072, 10.287, 6.139], [0.232, 5.026, 5.49], [1.802, 0.405, 9.562], [2.716, 5.594, 5.904], [6.854, 4.629, 6.186], [5.634, 1.477, 6.552], [7.288, 1.22, 8.744], [9.802, 6.31, 14.827], [9.772, 1.103, 6.691], [9.516, 1.33, 11.639], [5.046, 8.304, 7.132], [3.22, 8.6, 8.862], [7.91, 7.736, 10.94], [7.976, 7.535, 9.346], [6.85, 6.189, 6.695], [1.841, 9.299, 9.425], [0.929, 5.877, 7.919], [10.278, 2.436, 5.892], [1.653, 7.768, 12.17], [7.044, 1.832, 7.248], [1.213, 2.522, 19.961], [3.035, 2.889, 22.546], [5.464, 1.058, 19.283], [1.786, 6.381, 24.133], [5.889, 4.635, 24.556], [6.79, 1.246, 20.775], [3.002, 9.67, 20.426], [0.64, 4.632, 24.559], [1.787, 2.883, 24.133], [3.967, 1.126, 20.818], [8.284, 2.882, 22.547], [5.241, 3.719, 13.964], [6.775, 2.651, 18.524], [9.698, 8.131, 23.028], [7.036, 2.883, 24.133], [9.07, 9.471, 15.09], [3.06, 3.146, 20.339], [0.642, 8.132, 24.553], [4.449, 8.135, 23.028], [5.563, 9.885, 22.743], [10.022, 6.28, 19.148], [5.715, 8.245, 19.02], [1.071, 9.988, 20.124], [0.641, 1.133, 24.556], [8.283, 6.386, 22.546], [9.376, 1.13, 20.867], [10.398, 1.486, 17.08], [5.31, 4.469, 18.496], [3.082, 4.636, 24.505], [8.174, 6.458, 20.242], [0.312, 6.38, 22.743], [4.326, 9.855, 18.963], [4.247, 8.099, 20.89], [2.115, 7.772, 19.566], [8.054, 9.924, 20.496], [9.469, 8.175, 20.867], [0.314, 2.883, 22.742], [3.033, 9.882, 22.545], [1.422, 10.226, 15.614], [9.699, 4.631, 23.03], [4.28, 2.6, 18.709], [1.093, 3.857, 17.46], [0.104, 1.04, 19.168], [9.369, 9.874, 18.883], [8.333, 1.137, 24.504], [1.785, 9.882, 24.13], [0.2, 8.222, 19.234], [6.829, 10.064, 18.871], [9.328, 2.836, 18.948], [9.699, 1.134, 23.029], [5.891, 1.133, 24.558], [7.035, 6.384, 24.132], [7.939, 3.006, 20.445], [3.083, 8.133, 24.503], [3.28, 6.22, 20.276], [3.083, 1.135, 24.498], [6.91, 8.169, 20.716], [8.33, 4.634, 24.501], [4.449, 4.634, 23.029], [9.335, 4.537, 20.885], [8.334, 8.134, 24.505], [8.283, 9.885, 22.547], [0.36, 4.391, 19.246], [5.562, 2.884, 22.744], [3.034, 6.384, 22.546], [5.892, 8.136, 24.556], [4.916, 6.442, 18.924], [0.31, 9.882, 22.743], [6.957, 4.776, 19.905], [4.451, 1.133, 23.027], [7.037, 9.884, 24.134], [5.562, 6.385, 22.742], [2.059, 1.512, 16.516], [2.104, 2.648, 14.995], [8.412, 2.616, 16.895], [5.741, 4.624, 16.499], [8.009, 0.493, 14.066], [1.764, 7.044, 15.494], [5.668, 8.803, 16.821], [1.73, 4.902, 20.622], [7.529, 7.29, 18.498], [6.221, 0.016, 14.872], [2.068, 0.707, 18.204], [3.288, 4.724, 18.795], [3.21, 3.4, 13.025], [8.97, 4.318, 16.673], [0.897, 4.823, 15.478], [8.003, 7.47, 13.459], [8.043, 9.032, 17.129], [0.445, 8.386, 15.278], [7.85, 0.872, 16.727], [4.278, 8.833, 14.515], [6.758, 3.846, 12.205], [4.437, 4.561, 20.964], [9.8, 0.594, 13.082], [10.402, 8.227, 17.204]]}, "run_times": ["melt and quench of 2 cells with the learned potential PET-MAD, 64 runs (168 atoms): 3,967 to 7,503 s each on 4 vCPUs (AMD EPYC).", "r²SCAN relaxation, 128 runs (168 atoms): 435 to 2,648 s each on 16 vCPUs (AMD EPYC, Intel Xeon).", "HSE06 single point, 4 runs (168 atoms): 721 to 2,052 s each on 16 vCPUs (AMD EPYC, Intel Xeon)."]}